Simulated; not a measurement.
{"formula": "CaCu2F8", "space_group": "I422", "property": "surface energy and band edges", "of": {"face": "(1 0 1)", "termination": "F, with F at 1.19 Å beneath it as cut"}, "method": {"name": "r²SCAN on a slab, with HSE06 for the band edges that are marked so", "program": "dft", "known_error": "In our tests on ten faces, ionisation energies were on average 0.4 eV off in HSE06 and 0.8 in r²SCAN, and up to 1.1 and 1.7 too low (MgO), and seven faces' affinities 0.3 and 0.4 eV off on average, and up to 0.9 and 1.2; the surface energy is untested."}, "notes": ["The band edges are the crystal's own, and leave out the face's states in the gap.", "The cut isn't flat, but goes round some atoms.", "The cut breaks 6.5 Ca–F (2.35 Å) bonds per nm², for the two new faces together.", "The slab is bare and stoichiometric. A learned potential (PET-OMat) chose its cut and starting positions, from which r²SCAN relaxed it, with its middle held. A reconstruction may have been missed.", "The remaining notes are on the crystal's structure and ground state.", "In our tests on oxides and fluorides of Cu or Ag that is beyond divalent, the gap in r²SCAN was typically 45 to 65% narrower than HSE06's, which may itself be too wide."], "values": {"surface_energy_J_per_m2": 0.3, "ionisation_energy_eV": 10.02, "electron_affinity_eV": 8.26, "ionisation_energy_hse06_eV": 11.58, "electron_affinity_hse06_eV": 7.74, "gap_at_face_eV": 1.12, "filled_surface_states_above_valence_top_eV": 0.64, "tensile_surface_stress_averaged_over_directions_N_per_m": 0.1, "outer_atoms_move_out_from_slab_middle_A": {"F": -0.29}}, "structure": {"cell": {"a": 5.328, "c": 10.213}, "sites": [["Ca", "2a", 0, 0, 0], ["Cu", "4d", 0, 0.5, 0.25], ["F", "16k", 0.1607, 0.327, 0.8698]], "relaxed_in": "r²SCAN", "starting_structure": "a calculated one from the Open Quantum Materials Database", "slab": {"atoms": 55, "thickness_A": 23.6, "surface_cell": {"a": 5.33, "b": 6.35, "gamma": 65.2}}}, "ground_state": {"method": "r²SCAN", "program": "dft", "energy_above_hull_meV_per_atom": 75, "magnetic_order": "none"}, "notes_on_the_results": {"notes": ["The remaining notes are on the crystal's structure and ground state.", "The crystal's relaxation began in space group P1 with 11 atoms in the primitive cell, and ended within 0.03 Å of the higher symmetry of space group I422."]}, "run_times": {"this_property": ["The learned potential PET-OMat, first guess at the structure, which DFT may not use (11 atoms): 16 s on 4 vCPUs (AMD EPYC).", "The learned potential PET-OMat, screening and relaxations of candidate slabs, 3 runs (at most 128 atoms): from 2.6 min (1 face) to 7.1 min (12 faces) on 16 vCPUs (AMD EPYC), summing to 13 min.", "r²SCAN relaxation in a fixed cell, 5 runs (cell with vacuum): from 17 s (33 atoms, 16 k-points, 7 steps) to 29 s (66 atoms, 9 k-points, 6 steps) on 16 vCPUs, summing to 1.9 min.", "r²SCAN single point, 4 runs (cell with vacuum): from 7 s (33 atoms, 16 k-points) to 44 s (66 atoms, 12 k-points) on 16 vCPUs, summing to 78 s.", "r²SCAN single point, 6 runs: from 5 s (11 atoms, 96 k-points) to 19 s (33 atoms, 16 k-points, cell with vacuum) on 4 vCPUs (AMD EPYC), summing to 66 s.", "r²SCAN single point with band energies, 2 runs (cell with vacuum): 37 s (55 atoms, 16 k-points, bands at 26 k-points) and 4.3 min (66 atoms, 12 k-points, bands at 20 k-points) on 16 vCPUs.", "r²SCAN single point with band energies, 2 runs (11 atoms, bands at 1 k-point): 4 s (75 k-points) and 4 s (48 k-points) on 4 vCPUs (AMD EPYC).", "HSE06 single point with band energies (11 atoms, 75 k-points, bands at 2 k-points): 24 s on 16 vCPUs (Intel Xeon).", "HSE06 single point, 2 runs (cell with vacuum): 24 s (44 atoms, 4 k-points) and 64 s (33 atoms, 9 k-points) on 16 vCPUs.", "Together these used 6.1 vCPU-hours.", "These runs were for 3 cuts of its faces together."]}}